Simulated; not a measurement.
{"formula": "CoSn2", "space_group": "Fm-3m", "property": "Mössbauer parameters", "of": {"nucleus": "119Sn"}, "method": {"name": "r²SCAN", "program": "dft", "known_error": "In our tests its isomer shifts missed 27 measured ones by 0.12 mm/s on average, and its splittings were typically a quarter off, and too large for tin(II)."}, "notes": ["The parameters are for atoms at rest. Velocities are for the γ ray of 23.87 keV.", "The isomer shift is against CaSnO₃ or SnO₂, from the density at the nucleus by a straight line that is fitted to the measured shifts of 27 sites. How well it ranks similar crystals hasn't been tested.", "The values leave out spin–orbit coupling.", "The remaining notes are on the crystal's structure and ground state.", "r²SCAN puts the magnetic metals Cr, Fe and Co too low in energy beside many of their compounds, so one that has been made can seem unstable, most of all where that element is among its competing phases. r²SCAN puts grey tin, the reference for Sn, about 0.1 eV per atom too far below white tin, the metal (against the real difference in Mehl et al., arXiv:2010.07168). So a metal's formation energy can be about 0.1 eV too high for each Sn atom, as our fit to measured intermetallics also finds, with a wide scatter. That changes its energy above the hull only where elemental Sn is a competing phase."], "values": {"sites": {"Sn": {"isomer_shift_mm_per_s": 1.74, "quadrupole_splitting_mm_per_s": 0}}}, "structure": {"cell": {"a": 6.141}, "sites": [["Co", "4a", 0, 0, 0], ["Sn", "8c", 0.25, 0.25, 0.25]], "relaxed_in": "r²SCAN", "starting_structure": "a calculated one from the Alexandria database"}, "ground_state": {"method": "r²SCAN", "program": "dft", "energy_above_hull_meV_per_atom": 58, "magnetic_order": "none"}, "notes_on_the_results": {"notes": ["By Löwdin's projections, Sn's valence shell holds 1.38 s and 2.68 p electrons. These counts move charge from anions to cations, so they compare only between sites with like neighbours, and to about 0.03 electron. In a few test crystals an s electron was worth about +3.6 mm/s of shift, and a p electron −0.4."]}, "run_times": {"this_property": ["r²SCAN single point with electric field gradients, 2 runs (3 atoms): 10 s (19×19×19 k-mesh) and 20 s (26×26×26 k-mesh) on 4 vCPUs (AMD EPYC).", "r²SCAN single point (3 atoms, 15×15×15 k-mesh): 7 s on 4 vCPUs (AMD EPYC).", "Together these used 2.5 vCPU-minutes."]}}